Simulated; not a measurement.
{"formula": "Ti2VPt", "space_group": "P4/mmm", "property": "magnetocrystalline anisotropy and orbital moments", "method": {"name": "r²SCAN with spin–orbit coupling, in the projected form, by second variation, summed by tetrahedra", "program": "dft", "known_error": "On 20 ferromagnetic metals in our tests, given their measured structures and orders, it had the measured easy direction for 16 and the anisotropy constant within a factor of two for 10, but another order can reverse its sign. r²SCAN has no unique form for spins that can tilt. On 60 random magnets with small cells, in the DFT code but with smearing, older PAW data and coarser k-meshes, the spin–orbit part in its multicollinear form, which we trust less, differed from the projected form's by a median of 21%, and had the other sign for 6. In the projected form, second variation came within 10% of self-consistent runs for 56 of the 58 of those that had both."}, "notes": ["In the calculated order, spins are opposed in half of the V–V pairs at 3.15 Å and in half at 4.46 Å. The real crystal's pattern can be another.", "With so heavy an element, second variation can be a third off a self-consistent result.", "The anisotropy is for 0 K, and includes the dipolar energy. We haven't tested the orbital moments against measurements.", "The remaining notes are on the crystal's structure and ground state.", "r²SCAN can give a metal moments that are too large, or that the real one lacks, and can choose the wrong order."], "caution": "The crystal's structure or ground state is in some doubt; see the notes after the results.", "structure": {"cell": {"a": 3.152, "c": 6.19}, "sites": [["Ti", "2g", 0, 0, 0.2442], ["V", "1c", 0.5, 0.5, 0], ["Pt", "1d", 0.5, 0.5, 0.5]], "relaxed_in": "r²SCAN", "starting_structure": "a calculated one from the Alexandria database"}, "values": {"anisotropy_constant_MJ_per_m3": 0.012, "anisotropy_energy_meV_per_magnetic_atom": 0.0045, "easy_axis": "[1 −1 0]", "hard_axis": "[110]", "direction_is_clear_of_the_k_point_error": false, "orbital_moments_μB": {"spins along [1 −1 0]": {"Ti": 0.003, "V": -0.014}, "spins along c": {"Ti": 0.005, "V": -0.007}}}, "ground_state": {"method": "r²SCAN", "program": "dft", "energy_above_hull_meV_per_atom": 54, "magnetic_order": "antiferromagnetic"}, "notes_on_the_results": {"notes": ["Spin–orbit coupling is added to the collinear state by second variation. In r²SCAN the spin moments within atomic spheres are Ti ±0.09, V ±1.34 μB.", "The easiest direction comes out as [1 −1 0]. Spins along c cost 0.0045 meV per magnetic atom more, and along [110], the hardest, 0.1067. The barrier between the first two is K = 0.012 MJ/m³, to within about 0.045 from the k-points and how they are summed. K is too near its error, so which direction is easier isn't settled. The order has less symmetry than the crystal, and this is for the domain whose spins are reversed by the shortest step along [1 −1 0] and kept by that along [110].", "In meV per magnetic atom, the energy along c less that along [1 −1 0] is made of +0.0071 from spin–orbit coupling in second variation with smearing, −0.0003 from removing the smearing and −0.0022 from the dipolar fields between the atoms (without a sample's shape). Half the change in each element's spin–orbit energy is Ti +0.0158, V +0.0050, Pt +0.0060. That splits what two elements cause together equally between them, and would add up to the first part if second order were exact. Here the shares add up to +0.0268, which is far from it, so they are at best a rough guide to which element causes the anisotropy.", "Orbital moments are means over a site's atoms, projected on orthogonalised (Löwdin) atomic orbitals, in second variation, and positive where parallel to the atom's spin.", "The dipolar part is summed over the spin density of the run without spin–orbit coupling. It leaves out each atom's field on itself, taking an atom to be all the points that lie nearest to it. With touching spheres as the atoms, it would be −0.0025 meV per magnetic atom, in place of −0.0022.", "In its projected form, r²SCAN sees the spin density only along the direction that is being tested, so a tilt of the spins away from that direction has no exchange field.", "The finest k-mesh has 1,200 points. The directions' energies are summed on it by tetrahedra, which have no smearing but converge more slowly with the k-mesh. The density, the spin and orbital moments and the elements' shares have a Gaussian smearing of 0.1 eV. The PAW data and the cutoff, of 627 eV, are the defaults of the DFT code.", "The remaining notes are on the crystal's structure and ground state.", "The crystal lies 54 meV per atom above another structure of this formula, one from OQMD in space group Ama2.", "In its magnetic order, a distortion shifts atoms by up to 0.04 Å, which is averaged out in the structure that is given."]}, "run_times": {"this_property": ["r²SCAN single point (16 atoms, 150 k-points, spin-polarised): 68 s on 8 vCPUs (Intel Xeon).", "NumPy and SciPy, dipolar sum over the spin density: 14 s on 8 vCPUs (Intel Xeon).", "r²SCAN single point with force-theorem magnetic anisotropy, continued from the converged state (16 atoms, 150 k-points, 1,200-point k-mesh for the non-self-consistent bands, spin-polarised): 13 min on 8 vCPUs (Intel Xeon).", "Together these used 1.9 vCPU-hours."]}}